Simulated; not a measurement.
{"formula": "Ba2RhPtIn6", "space_group": "Immm", "property": "electric field gradients and quadrupole couplings", "method": {"name": "r²SCAN", "program": "dft", "known_error": "These runs use's own PAW data, which differ from the ground state's."}, "notes": ["The gradients are for atoms at rest. Vzz is the tensor's principal value of largest size. A coupling is the size of eQVzz/h, for the isotope's tabulated quadrupole moment Q (Stone, IAEA, INDC(NDS)-0833, 2021). A site's number counts its element's sites in the structure's order.", "Spin–orbit coupling is left out, which can move the gradients at and beside Pt and In. In our tests it moved some heavy elements' by next to nothing, and Bi's in Bi₂Se₃ by over half.", "We haven't compared a gradient at Pt with measurement, so the known error doesn't cover it."], "caution": "Some of these results are doubtful; see the notes after them.", "structure": {"cell": {"a": 7.371, "b": 7.406, "c": 10.346}, "sites": [["Ba", "4i", 0, 0, 0.2918], ["Rh", "2b", 0, 0.5, 0.5], ["Pt", "2d", 0.5, 0, 0.5], ["In", "4j", 0.5, 0, 0.2478], ["In", "8n", 0.217, 0.2131, 0]], "relaxed_in": "r²SCAN", "starting_structure": "a calculated one from the Alexandria database"}, "values": {"sites": {"Ba": {"Vzz_1e21_V_per_m2": 5.14, "asymmetry": 0.19, "isotope": "137Ba", "quadrupole_coupling_size_MHz": 29.3, "highest_NQR_line_MHz": 14.7}, "Rh": {"Vzz_1e21_V_per_m2": -0.68, "asymmetry": 0.59}, "Pt": {"Vzz_1e21_V_per_m2": 1.63, "asymmetry": 0.56, "Vzz_axis": "along b"}, "In1": {"Vzz_1e21_V_per_m2": -28.9, "asymmetry": 0.01, "isotope": "115In", "quadrupole_coupling_size_MHz": 539, "highest_NQR_line_MHz": 89.9}, "In2": {"Vzz_1e21_V_per_m2": -24.0, "asymmetry": 0.25, "isotope": "115In", "quadrupole_coupling_size_MHz": 449, "highest_NQR_line_MHz": 74.4}}}, "ground_state": {"method": "r²SCAN", "program": "dft", "energy_above_hull_meV_per_atom": 123, "magnetic_order": "none"}, "notes_on_the_results": {"notes": ["By Löwdin's projections in the DFT code, Pt's d orbitals hold 9.07 electrons, and dxy + dx²−y² − (dxz + dyz)/2 − dz² is +0.01, with z along the axis of Vzz. These counts move charge from anions to cations, so they compare only between sites with like neighbours, and to about 0.03 electron. A positive imbalance makes Vzz more positive, but uneven p orbitals, which aren't counted, often outweigh it.", "The gradient at Pt is what is left of large parts that cancel.", "At Ba, Rh, In1 and In2, a coarser mesh of k-points may change the gradient by up to a quarter, or by 0.04 × 10²¹ V/m² where it is small."]}, "run_times": {"this_property": ["r²SCAN single point with electric field gradients (10 atoms, 11×11×11 k-mesh): 2.9 min on 4 vCPUs (Intel Xeon).", "r²SCAN single point with electric field gradients on a coarser k-mesh as a check (10 atoms, 9×9×9 k-mesh): 62 s on 4 vCPUs (Intel Xeon).", "r²SCAN single point (10 atoms, 300 k-points): 48 s on 4 vCPUs (Intel Xeon).", "Together these used 19 vCPU-minutes."]}}